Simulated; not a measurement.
{"formula": "AgScS2", "space_group": "R3m", "property": "refractive index and optical absorption", "method": {"name": "r²SCAN by independent particles, moved to HSE06's gap, without excitons, local fields, phonons or spin–orbit coupling", "program": "dft", "known_error": "In our tests on 54 crystals with direct gaps over 1.2 eV, it missed the refractive index measured below the gap by 3% on average, while Abbe numbers were about a quarter too high, and absorption near the edge was often only half the measured."}, "notes": ["The onsets share the error of HSE06's gap. In our tests on 80 compounds of Cu or Ag, HSE06 missed the measured gap by 0.35 eV on average, and was usually too narrow.", "Coordinates of k are in the reciprocal axes of the conventional cell.", "The remaining notes are on the crystal's structure and ground state.", "r²SCAN puts Cu's and Ag's filled d levels too high, so such a compound's gap is typically 0.6 to 1.1 eV too narrow, and can close."], "caution": "Some of these results are doubtful; see the notes after them.", "values": {"refractive_index_at_long_wavelengths": 2.69, "electronic_permittivity": 7.23, "refractive_index_at_589_nm": 2.92, "refractive_index_at_589_nm_by_polarisation": {"across c": 2.92, "along c": 2.91}, "birefringence_at_long_wavelengths": 0.004, "birefringence_at_589_nm": 0.016, "abbe_number": null, "onset_of_direct_absorption_at_1_per_μm_eV": 3.11, "onset_above_band_gap_eV": 0.7, "onset_of_direct_absorption_at_10_per_μm_eV": 3.16, "direct_absorption_at_589_nm_per_μm": 0, "efficiency_of_an_ideal_solar_cell_0.5_μm_thick_by_direct_absorption_percent": 2.5}, "structure": {"cell": {"a": 3.721, "c": 19.568}, "sites": [["Ag", "3a", 0, 0, 0], ["Sc", "3a", 0, 0, 0.1671], ["S", "3a", 0, 0, 0.574], ["S", "3a", 0, 0, 0.7599]], "relaxed_in": "r²SCAN", "starting_structure": "a calculated one from the Alexandria database"}, "ground_state": {"method": "r²SCAN", "program": "dft", "energy_above_hull_meV_per_atom": 39, "magnetic_order": "none"}, "notes_on_the_results": {"notes": ["Every transition is moved up by 0.81 eV, which makes the least direct gap 3.11 eV, as in HSE06. The band gap in HSE06 is 2.42 eV, and without phonons nothing is absorbed between the two.", "The transition across r²SCAN's least direct gap, at the zone-boundary point k = (0.5, 0, 0.5), is weak: its Kane energy 2|p|²/m is 0.92 eV, as a mean over polarisations (1.4 across c and 0.00 along c). The first transition at that point whose mean Kane energy is 1 eV or more lies 2.81 eV higher. But absorption is strong just above that gap, so the transition across the least direct gap doesn't describe the edge.", "Up to 10 eV, the mean ε₂, smoothed by 0.1 eV, has peaks of 10 at 3.6 eV, 12 at 5.6 eV and 5.0 at 8.9 eV.", "The mean index rises by 0.2283 from 656 to 486 nm, for an Abbe number of 8.4, which doesn't count, since with phonons the crystal would absorb some of that light across its indirect gap.", "Sunlight (AM1.5G) offers 7.3 mA/cm² above the band gap of 2.42 eV, of which a film 500 nm thick on a mirror, with no reflection at its front, absorbs 1.3 by direct transitions. With only the radiative loss of a perfect absorber with that gap, a film's efficiency would be 2.5%. With so indirect a gap a real film also absorbs with a phonon's help, as silicon does, and could be far more efficient.", "The remaining notes are on the crystal's structure and ground state.", "The crystal lies 39 meV per atom above another structure of this formula, one from Alexandria in space group C2."]}, "run_times": {"this_property": ["HSE06 single point with band energies (4 atoms, 108 k-points, bands at 7 k-points): 9 s on 16 vCPUs (AMD EPYC).", "r²SCAN single point with independent-particle optics (4 atoms, 256 k-points, 42 bands, k·p interpolation between the k-points): 18 s on 4 vCPUs (Intel Xeon).", "r²SCAN single point with independent-particle optics (4 atoms, 256 k-points, 1 k-point for the optics, 13 empty bands): 7 s on 4 vCPUs (Intel Xeon).", "Together these used 4.1 vCPU-minutes."]}}